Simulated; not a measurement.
{"formula": "Ca3Mg2Al", "space_group": "P4/mmm", "property": "orbital make-up of the electronic states", "method": {"name": "r²SCAN, with Löwdin's projections of the states", "program": "our DFT code", "known_error": "In our tests on 61 crystals, our DFT code and VASP agreed within 0.05 eV on a centre and 1 point on a share nine times in ten, but another choice of orbitals often changes a share by 10 to 60% of itself, and typically moves a centre by 0.1 eV, or by 0.3 for an early metal's d and 0.7 for a metal's p."}, "notes": ["Our DFT code projects the states on free atoms' orbitals, made orthogonal by Löwdin's method, and our own script averages over energy, so counts and shares are approximate.", "A shell's centre is the mean energy of the middle 80% of its filled states, over all its element's atoms, and its marks are the means around their 10% and 90% points. Its count includes its share of the bonds, so a formally empty shell has one too.", "Energies are from the Fermi level, and states are counted down to −17 eV. A shell may have gaps between its marks, so its centre is a mean and needn't be a level. Weight in a distant band can pull a mark far out, and the centre too.", "Densities of states are of both spins, and are converged to about 5%, except beside narrow peaks and in dips. Those at the Fermi level are averaged over about 0.1 eV, so beside a steep edge they take in its tail.", "The rest of the states lies in shells that aren't named, such as most elements' outer s, or in no orbital, as between the atoms. Most metals' empty p shells aren't projected on, so their neighbours' counts and shares take in part of that weight.", "The empty d shell of Ca is projected on for the shares, and not for the counts.", "The d shell of Ca is wide enough to take in part of the neighbours' states, so its weight at the Fermi level can be too high."], "values": {"filled_shells": {"Al 3p": {"electrons_per_atom": 3.1, "centre_eV": -1.33, "lower_mark_eV": -3.3, "upper_mark_eV": -0.3}}, "states_at_the_fermi_level_per_eV_per_atom": 0.63, "mean_states_per_eV_per_atom_in_ranges_from_the_fermi_level": {"−1.5 to 0 eV": 0.62, "−0.3 to 0 eV": 0.7, "0 to 0.3 eV": 0.6, "0 to 1.5 eV": 0.55}, "shares_at_the_fermi_level_percent": {"Ca 3d": 49, "Al 3p": 15, "the rest": 36}, "states_at_the_fermi_level_per_eV_per_atom_of_its_element": {"Ca 3d": 0.61, "Al 3p": 0.55}}, "structure": {"cell": {"a": 3.831, "c": 11.947}, "sites": [["Ca", "1a", 0, 0, 0], ["Ca", "2g", 0, 0, 0.3502], ["Mg", "2h", 0.5, 0.5, 0.1761], ["Al", "1d", 0.5, 0.5, 0.5]], "relaxed_in": "r²SCAN", "starting_structure": "a calculated one from the Alexandria database"}, "ground_state": {"method": "r²SCAN", "program": "our DFT code", "energy_above_hull_meV_per_atom": 46, "magnetic_order": "none"}, "notes_on_the_results": {"notes": ["Within 1.5 eV of the Fermi level the density of states, per eV and atom and averaged over about 0.1 eV, is highest (0.77) at −0.45 eV. Within 1.5 eV of the Fermi level it is lowest (0.41) at −1.15 eV."]}, "run_times": {"this_property": ["Our DFT code, r²SCAN single point with density of states, 2 runs (6 atoms, 243 k-points, 1,734-point k-mesh for the density of states): 22 s each on 4 vCPUs (AMD EPYC).", "Of these, the runs added for the analysis of the shells (methods run: r²SCAN) used 88 vCPU-seconds.", "Of these, the runs added for the analysis of the Fermi level (methods run: r²SCAN) used 88 vCPU-seconds.", "A calculation may also rest on runs that weren't added for it."]}}